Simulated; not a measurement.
{"formula": "PrFe(CN)6·4H2O", "space_group": "Cmcm", "property": "electric field gradients and quadrupole couplings", "method": {"name": "r²SCAN+rVV10", "program": "our DFT code", "known_error": "In our tests on 74 crystals, none a known magnet or with a U, 83 quadrupole couplings lay typically 10% from the measured ones, but small ones can be far off, and in four salts with nearly degenerate d orbitals Fe's Mössbauer splittings were mostly 1.6 to 3 times too large."}, "notes": ["The gradients are for atoms at rest. Vzz is the tensor's principal value of largest size. A coupling is the size of eQVzz/h, for the isotope's tabulated quadrupole moment Q (Stone, IAEA, INDC(NDS)-0833, 2021). A site's number counts its element's sites in the structure's order.", "The gradients are those of the magnetic state, whose order, uneven filling of the orbitals or slight distortion can give a site a gradient or an asymmetry that the structure's symmetry forbids. Where it makes a site's atoms differ, the largest is given. An NQR line leaves out the hyperfine field of that order, which would split it.", "Our tests had no ²H, and no ¹⁴N in a molecule. Where water or a CH₃, NH₃ or NH₄ group turns, a measured coupling is an average, and can be far smaller.", "Any hyperfine field from the 4f moments of Pr is left out.", "The remaining notes are on the crystal's structure and ground state.", "Pr is calculated as trivalent, with its 4f electrons held in the core, so their moment and levels are left out. Its PAW file is pslibrary's, regenerated with an added f projector that was set by agreement with VASP.", "Pr's filled 4f level can really lie above the anions' bands, and narrow the gap greatly.", "Without a U, the gap in r²SCAN+rVV10 of a compound with moments on an open d shell can be several times too narrow.", "r²SCAN+rVV10 can choose the wrong magnetic order, or give one to a crystal that really has none."], "caution": "Some of these results are doubtful; see the notes after them.", "structure": {"cell": {"a": 7.508, "b": 12.775, "c": 13.543}, "sites": [["Pr", "4c", 0, 0.3199, 0.25], ["Fe", "4a", 0, 0, 0], ["C", "8f", 0, 0.1381, 0.051], ["C", "16h", 0.1831, 0.0437, 0.5877], ["O", "8f", 0, 0.3488, 0.6032], ["O", "8g", 0.2403, 0.7035, 0.25], ["N", "8f", 0, 0.2229, 0.0826], ["N", "16h", 0.2019, 0.4287, 0.1388], ["H", "8f", 0, 0.3159, 0.5384], ["H", "8f", 0, 0.4236, 0.5923], ["H", "16h", 0.1683, 0.3139, 0.692]], "relaxed_in": "r²SCAN+rVV10", "starting_structure": "a measured one from the Crystallography Open Database"}, "values": {"sites": {"Pr": {"Vzz_1e21_V_per_m2": null}, "Fe": {"Vzz_1e21_V_per_m2": 11.1, "asymmetry": 0.81}, "C1": {"Vzz_1e21_V_per_m2": -6.14, "asymmetry": 0.12}, "C2": {"Vzz_1e21_V_per_m2": -5.8, "asymmetry": 0.07}, "O1": {"Vzz_1e21_V_per_m2": -14.6, "asymmetry": 0.77, "isotope": "17O", "quadrupole_coupling_size_MHz": 9.05, "highest_NQR_line_MHz": 2.48}, "O2": {"Vzz_1e21_V_per_m2": -13.7, "asymmetry": 0.75, "isotope": "17O", "quadrupole_coupling_size_MHz": 8.46, "highest_NQR_line_MHz": 2.33}, "N1": {"Vzz_1e21_V_per_m2": -6.18, "asymmetry": 0.12, "Vzz_axis": "towards a neighbouring C", "isotope": "14N", "quadrupole_coupling_size_MHz": 3.06, "highest_NQR_line_MHz": 2.38}, "N2": {"Vzz_1e21_V_per_m2": -6.39, "asymmetry": 0.24, "Vzz_axis": "towards a neighbouring C", "isotope": "14N", "quadrupole_coupling_size_MHz": 3.16, "highest_NQR_line_MHz": 2.56}, "H1": {"Vzz_1e21_V_per_m2": 3.81, "asymmetry": 0.12, "isotope": "2H", "quadrupole_coupling_size_MHz": 0.263, "highest_NQR_line_MHz": 0.205}, "H2": {"Vzz_1e21_V_per_m2": 4.17, "asymmetry": 0.12, "isotope": "2H", "quadrupole_coupling_size_MHz": 0.288, "highest_NQR_line_MHz": 0.225}, "H3": {"Vzz_1e21_V_per_m2": 3.44, "asymmetry": 0.14, "isotope": "2H", "quadrupole_coupling_size_MHz": 0.238, "highest_NQR_line_MHz": 0.187}}}, "ground_state": {"method": "r²SCAN+rVV10", "program": "our DFT code", "energy_above_hull_meV_per_atom": 259, "magnetic_order_without_4f_moments": "antiferromagnetic", "kind_of_order_is_decided_in_this_method": false}, "notes_on_the_results": {"notes": ["In 10²¹ V/m², Vzz comes out as +6.11 (asymmetry 0.66) at Pr. That isn't given as a value, since the 4f electrons are frozen as a round shell, which leaves out their own gradient.", "By Löwdin's projections, N1's p orbital along the axis of Vzz holds 1.44 electrons, and the two across it 1.21 each on average; N2's p orbital along the axis of Vzz holds 1.45 electrons, and the two across it 1.20 each on average. These counts move charge from anions to cations, so they compare only between sites with like neighbours, and to about 0.03 electron. In our tests such counts followed large changes of a gradient, but not always those of about 10%.", "Where the asymmetry is near 1, Vzz's sign and axis say little.", "The remaining notes are on the crystal's structure and ground state.", "The magnetic order is undecided, since the lowest states are too close to rank with confidence.", "The gap depends on the order: in r²SCAN+rVV10 and on the same k-points, another state, with a net moment of 1.0 μB per formula unit, has a gap that is 0.10 eV narrower."]}, "run_times": {"this_property": ["Our DFT code, r²SCAN+rVV10 single point with electric field gradients (52 atoms, 75 k-points, spin-polarised): 92 s on 16 vCPUs (AMD EPYC).", "Our DFT code, r²SCAN+rVV10 single point (52 atoms, 75 k-points, spin-polarised): 2.0 min on 16 vCPUs (AMD EPYC).", "Together these used 56 vCPU-minutes."]}}